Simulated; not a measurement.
{"title": "On bare α-Al₂O₃(0001), SiCl₄ converts the oxide: one Al atom leaves with Cl ligands, and the rest of the reagent stays", "sort": "conversion", "process": "A model of a step in thermal atomic layer etching. Materials and reagents are varied systematically, so this pair needn't be a known or workable etch.", "surface": "bare α-Al₂O₃(0001). The reacting atom is one of the top Al atoms, chosen for its low coordination. It starts with 3 O as neighbours.", "notation": "Each energy is that of its equation's right side less the left, so it's negative where energy is released. What isn't in square brackets is a gas.", "series": [{"series": "On oxides, SiCl₄ converts the oxide: a metal atom leaves with Cl ligands, and the rest of the reagent stays", "what_changes": "the surface", "here": "bare α-Al₂O₃(0001)"}, {"series": "On bare α-Al₂O₃(0001), a reagent converts the oxide: one Al atom leaves with Cl ligands, and the rest of the reagent stays", "what_changes": "the reagent", "here": "SiCl₄"}, {"series": "On bare α-Al₂O₃(0001), MCl₄ converts the oxide: one Al atom leaves with Cl ligands, and the rest of the reagent stays", "what_changes": "the central atom M", "here": "Si"}], "method": {"slab": "The slab was cut from the bulk crystal, with 4 Al–O₃–Al layers, of which the lowest is held. Its back is bare and relaxed. For this record DFT relaxed all but the 35 held atoms of the slab's 140 (Al₅₆O₈₄), in a periodic cell of 12.58 by 12.58 Å at 120° (1.37 nm²) that is 27.5 Å high.", "dft": "Plane-wave PAW DFT in our DFT code, with a cutoff of 570 eV (around which the plane waves fade out), the Γ point alone, Gaussian smearing of 0.02 eV and a dipole correction. Each gas is one molecule in a box, at the same cutoff. Structures were converged on r²SCAN+rVV10's own forces, to 0.03 eV/Å unless a doubt says otherwise, by our optimiser, in which a learned potential only chooses the next point. Each energy is then a single point with a search for lower electronic states, magnetic ones included. The values in HSE06-D3(BJ), rev-vdW-DF2, RPBE and ωB97M-V are such single points on r²SCAN+rVV10's structures, and not those methods' own minima or saddles. RPBE has no dispersion term, so can put a state that dispersion binds, as it does a large adsorbed molecule, far too high.", "search": "Each changed surface was searched with the potential PET-MAD-S 1.6, learned from r²SCAN without spin, with D3(BJ) added, in 432 relaxations from random starts, short hot dynamics, ligands placed anew and hops of anions. Only forms in which every ligand is whole and bonded to some metal atom or the new centre, and no other metal atom has moved by over 1.6 Å, were counted. Those counts include a deeper search, from new starts and with more moves of anions, for the surface with 1 Si in place of its Al atom, and 1 Cl adsorbed. Molecules' shapes and spins were searched with the learned potential OrbMol-v2. DFT relaxed the lowest one or few of each, and its own lowest is given. A lower form may exist."}, "known_errors": ["This sort of step hasn't been checked against measurements on surfaces.", "A search with twice the effort and another seed led DFT to a form of one of the changed surfaces over 0.1 eV lower in 11 of 46 repeated cases (by up to 1.33 eV). Those repeats were made without any deeper search. On halides, slabs with 1.5 to 2.1 times the atoms changed 12 cases' energies by 0.076 eV on average (2.1% of their mean size), and by at most 0.22. VASP, on the same structures and where it found the same total moments, changed 26 cases' energies by 0.035 eV on average (1.3% of their mean size), and by at most 0.18. A finer k-mesh changed 24 cases' energies by 0.007 eV on average (0.2% of their mean size), and by at most 0.08.", "With two or more ligands on the atom, one search alone can miss a far lower form. ", "Molecules and crystals passed our check of the changes between like cases, against measured or tabulated enthalpies, which include the vibrations that these energies lack. r²SCAN+rVV10's mean errors, with their shares of the enthalpies' mean size, were 0.17 eV (5%) for 19 sublimations of halides, 0.10 eV (9%) for 13 gaseous dimers and adducts, 0.31 eV (33%) for 9 gas reactions that each exchange two to four F for Cl (half of it from InF₃ alone) and 0.33 eV (35%) for 4 reactions that form gaseous acetylacetonates. In the first two groups its values mostly lie above the enthalpies. On r²SCAN+rVV10's structures the four shares were 4, 8, 50 and 52% in HSE06-D3(BJ); 11, 10, 39 and 46% in rev-vdW-DF2; 43, 42, 41 and 53% in RPBE; 4, 5, 35 and 24% in ωB97M-V.", "Energies are electronic ones, extrapolated to no smearing, with no zero-point, thermal or entropy terms and no spin–orbit coupling. They hold for this slab and coverage, and the slab's size wasn't varied for this case.", "These are differences between minima. No barrier was calculated, nor any decomposition of the ligands, and each gas is the one written molecule, though some would condense or form larger ones.", "A conversion counts from the free reagent and the bare surface, so it includes the binding of all that stays. The merely adsorbed reagent may lie far lower, so a negative value doesn't show that the oxide is etched."], "values": [{"quantity": "energy of the conversion", "definition": "[the starting surface] + SiCl₄ → [the surface with 1 Si in place of its Al atom, and 1 Cl adsorbed] + AlCl₃", "eV": {"r²SCAN+rVV10": -1.77, "HSE06-D3(BJ)": -1.77, "rev-vdW-DF2": -1.7, "RPBE": -1.67, "ωB97M-V": -1.83}, "agreement": "The 4 methods with dispersion agree on the sign, and span 0.13 eV, or 7% of r²SCAN+rVV10's value. RPBE, without dispersion, has the same sign as r²SCAN+rVV10."}], "states": {"about": "All of these are r²SCAN+rVV10's, unless a key names another method. An atom's number is its place in the cell, and a bonded neighbour is any atom within about 1.3 times the sum of the covalent radii. A slab's gap and edges are those of the whole thin slab at its k-points, surface states and underside included, so they aren't the material's own. Where a molecule has no bound empty level, its LUMO is a state of its box. The dipole is the whole cell's, and is positive where its positive end is on top. Numbers differ from state to state. Positions are those of the reacting atom, its ligands and their bonded neighbours, or of the atoms around a vacancy, with the vacuum along +z.", "each": [{"state": "the starting surface", "formula": "Al₅₆O₈₄", "bonded_neighbours_Å": {"Al139": "O130 1.69, O126 1.69, O118 1.69"}, "bonds_that_tie_it_to_the_surface_Å": {"Al139": [1.69, 1.69, 1.69]}, "bader_charges_e": {"Al139": 2.55}, "gap_eV": {"r²SCAN+rVV10": 5.37, "HSE06-D3(BJ)": 6.18}, "band_edges_from_the_vacuum_eV": {"r²SCAN+rVV10": {"highest_filled": -6.65, "lowest_empty": -1.28}, "HSE06-D3(BJ)": {"highest_filled": -7.37, "lowest_empty": -1.19}}, "dipole_e_Å": 0.01, "positions_Å": "O118 10.56 3.56 12.62; O126 8.71 5.81 12.62; O130 7.69 3.08 12.62; Al139 8.98 4.15 12.76"}, {"state": "SiCl₄", "formula": "SiCl₄", "bonded_neighbours_Å": {"Si1": "Cl3 2.02, Cl2 2.02, Cl5 2.02, Cl4 2.02"}, "bader_charges_e": {"Si1": 3.03, "Cl5": -0.76}}, {"state": "the surface with 1 Si in place of its Al atom, and 1 Cl adsorbed", "formula": "Al₅₅SiO₈₄Cl", "bonded_neighbours_Å": {"Si140": "O126 1.63, O118 1.63, O130 1.63, Cl141 2.04"}, "bonds_that_tie_it_to_the_surface_Å": {"Si140": [1.63, 1.63, 1.63]}, "ligands'_bonds_to_metal_atoms_Å": ["Cl: Cl141–Si140 2.04"], "bader_charges_e": {"Si140": 3.28, "Cl141": -0.8}, "gap_eV": {"r²SCAN+rVV10": 5.41, "HSE06-D3(BJ)": 6.24}, "band_edges_from_the_vacuum_eV": {"r²SCAN+rVV10": {"highest_filled": -7.04, "lowest_empty": -1.63}, "HSE06-D3(BJ)": {"highest_filled": -7.78, "lowest_empty": -1.54}}, "dipole_e_Å": -0.28, "positions_Å": "O118 10.42 3.61 12.58; O126 8.73 5.66 12.58; O130 7.80 3.17 12.58; Si140 8.98 4.15 13.12; Cl141 8.98 4.15 15.16"}, {"state": "AlCl₃", "formula": "AlCl₃", "bonded_neighbours_Å": {"Al1": "Cl3 2.07, Cl2 2.07, Cl4 2.07"}, "bader_charges_e": {"Al1": 2.44, "Cl2": -0.81, "Cl3": -0.81, "Cl4": -0.81}, "homo_lumo_gap_eV": {"r²SCAN+rVV10": 6.52, "HSE06-D3(BJ)": 7.15}, "positions_Å": "Al1 7.82 7.93 7.70; Cl2 9.74 7.46 7.12; Cl3 6.27 7.79 6.35; Cl4 7.44 8.53 9.64"}]}, "run_times": ["r²SCAN+rVV10 relaxation in our DFT code, with the learned potential PET-MAD choosing the steps, 2 runs (140 to 141 atoms): 36 to 79 s each on 16 vCPUs (AMD EPYC, Intel Xeon).", "r²SCAN+rVV10 single point in our DFT code, with a search for lower electronic states, 2 runs (140 to 141 atoms): 47 to 48 s each on 16 vCPUs (AMD EPYC).", "search for low forms with the learned potential PET-MAD and D3(BJ), 4 runs (141 to 142 atoms): 1,704 to 5,005 s each on 16 vCPUs (AMD EPYC, Intel Xeon).", "search for low forms with the learned potential PET-MAD and D3(BJ) (140 atoms): 2,277 s on 32 vCPUs (Intel Xeon).", "rev-vdW-DF2 single point in our DFT code, with a search for lower electronic states, 2 runs (140 to 141 atoms): 32 to 37 s each on 16 vCPUs (AMD EPYC).", "RPBE single point in our DFT code, with a search for lower electronic states, 2 runs (140 to 141 atoms): 20 to 32 s each on 16 vCPUs (AMD EPYC).", "HSE06-D3(BJ) single point in our DFT code, with a search for lower electronic states, 2 runs (140 to 141 atoms): 15 to 16 s each on one H200.", "ωB97M-V single point in our DFT code, with a search for lower electronic states, 2 runs (140 to 141 atoms): 20 to 21 s each on one H200.", "search for a molecule's low forms with the learned potential OrbMol-v2, 2 runs (4 to 5 atoms): 10 to 13 s each on 8 vCPUs (AMD EPYC).", "r²SCAN+rVV10 relaxation of a molecule in our DFT code, with the learned potential OrbMol-v2 choosing the steps, 2 runs (4 to 5 atoms): 15 to 17 s each on 16 vCPUs (AMD EPYC).", "r²SCAN+rVV10 single point of a molecule in our DFT code, with a search for lower electronic states, 2 runs (4 to 5 atoms): 30 to 31 s each on 8 vCPUs (AMD EPYC).", "rev-vdW-DF2 single point of a molecule in our DFT code, with a search for lower electronic states, 2 runs (4 to 5 atoms): 20 to 22 s each on 8 vCPUs (AMD EPYC).", "RPBE single point of a molecule in our DFT code, with a search for lower electronic states, 2 runs (4 to 5 atoms): 10 s each on 8 vCPUs (AMD EPYC).", "HSE06-D3(BJ) single point of a molecule in our DFT code, with a search for lower electronic states, 2 runs (4 to 5 atoms): 23 to 25 s each on 8 vCPUs (AMD EPYC).", "ωB97M-V single point of a molecule in our DFT code, with a search for lower electronic states, 2 runs (4 to 5 atoms): 54 to 87 s each on 8 vCPUs (AMD EPYC)."]}